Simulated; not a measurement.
{"formula": "Sr3CaNi2W2O12", "space_group": "P1", "property": "effective masses", "method": {"name": "r²SCAN+U without spin–orbit coupling or phonons, as the bare bands' conductivity masses, averaged over each edge's carriers at 300 K", "program": "The DFT code and BoltzTraP2 26.3.1"}, "notes": ["A carrier's mass is the harmonic mean over directions.", "The distance to the next band is the least at one k-point, among the states within 0.1 eV of the edge.", "Spin–orbit coupling on its heavy atoms can change the masses markedly.", "The moments are held in their order, which a real crystal may have lost at 300 K. Another order, even of nearly the same energy, can halve or double a heavy mass.", "The calculated cell is nearly 4 copies of a smaller one. That folds the bands, so the next band can be the same one, brought from another wavevector.", "These masses can depend strongly on the U, and with the same U two codes differed by a quarter in one of our tests. Real carriers in such a crystal may hop as small polarons, which are left out.", "The remaining notes are on the crystal's structure and ground state.", "In our tests on oxides of divalent Mn or Ni, the gap in r²SCAN with a U was mostly too narrow, by up to 1.8 eV.", "r²SCAN+U can choose the wrong magnetic order, or give one to a crystal that really has none."], "caution": "Some of these results are doubtful; see the notes after them.", "structure": {"cell": {"a": 5.553, "b": 5.56, "c": 7.855, "alpha": 90.08, "beta": 90.03, "gamma": 90}, "sites": [["Sr", "1a", 0, 0, 0], ["Sr", "1a", 0.009, 0.0439, 0.5013], ["Sr", "1a", 0.5072, 0.5047, 0.0009], ["Ca", "1a", 0.5015, 0.5581, 0.4992], ["Ni", "1a", 0.0055, 0.5227, 0.7491], ["Ni", "1a", 0.5053, 0.0252, 0.2519], ["W", "1a", 0.0039, 0.523, 0.2538], ["W", "1a", 0.5072, 0.0241, 0.748], ["O", "1a", 0.0574, 0.5174, 0.0118], ["O", "1a", 0.2194, 0.7913, 0.2767], ["O", "1a", 0.2373, 0.81, 0.7276], ["O", "1a", 0.2786, 0.3185, 0.2933], ["O", "1a", 0.3039, 0.2991, 0.7086], ["O", "1a", 0.4516, 0.0422, 0.9896], ["O", "1a", 0.5579, 0.9927, 0.5085], ["O", "1a", 0.7178, 0.7543, 0.7816], ["O", "1a", 0.7388, 0.7382, 0.2201], ["O", "1a", 0.7782, 0.233, 0.7716], ["O", "1a", 0.7967, 0.2511, 0.2277], ["O", "1a", 0.9328, 0.5263, 0.4924]], "relaxed_in": "r²SCAN+U (U = 2.4 eV on Ni and 3 eV on W)", "starting_structure": "a calculated one from the Materials Project"}, "values": {"electron_mass_mₑ": 4.4, "electron_masses_by_direction_mₑ": {"at 6° from [1−11]": 3.2, "at 5° from [1−1−1]": 4.4, "at 2° from [110]": 7.0}, "electron_density_of_states_mass_mₑ": 4.7, "effective_density_of_conduction_states_at_300_K_per_cm3": 2.5e+20, "distance_to_the_next_conduction_band_of_its_spin_eV": 0.01, "hole_mass_mₑ": 4.7, "hole_masses_by_direction_mₑ": {"at 22° from [1−1−1]": 3.1, "at 22° from [1−11]": 4.7, "at 4° from [110]": 10}, "hole_density_of_states_mass_mₑ": 5.1, "effective_density_of_valence_states_at_300_K_per_cm3": 2.9e+20, "distance_to_the_next_valence_band_of_its_spin_eV": 0.02}, "ground_state": {"method": "r²SCAN+U", "program": "dft", "energy_above_hull_meV_per_atom": 10, "magnetic_order": "antiferromagnetic"}, "notes_on_the_results": {"on_the_method": {"known_error": "We have no test on magnets or on bands as narrow as its electrons' and holes', whose masses depend strongly on the functional and the U, and whose real carriers often hop as small polarons."}}, "run_times": {"this_property": ["r²SCAN+U single point with band energies, 8 runs (40 atoms, 90 k-points, spin-polarised): from 2.9 min (bands at 39 k-points) to 7.0 min (bands at 160 k-points) on 16 vCPUs (AMD EPYC), summing to 41 min.", "BoltzTraP2, band interpolation and Boltzmann transport (40 atoms, 42 bands, 353 irreducible k-points): 15 s on 4 vCPUs (AMD EPYC).", "Together these used 11 vCPU-hours."]}}